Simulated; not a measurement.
{"material": "P6₃/mmc Ti₂GaN(10-10) on Fm-3m NdTe(100)", "family": "joints between two conductors", "design": {"substrate": "NdTe", "film": "Ti2GaN", "fit": 1}, "method": "One abrupt interface between two stoichiometric slabs in vacuum, at 0 K, with the film strained to the substrate. Indices are on the axes of each space group's standard setting. Each crystal was relaxed beforehand in r²SCAN+rVV10 in VASP. The learned potential PET-MAD ranked its faces and endings, and with D3 chose the arrangement, and but for magnetic metals and some other magnets set the film's thinning and inner displacements and each slab's far face, which DFT holds as they are. r²SCAN+rVV10 in our DFT code (PAW, 480 eV, dipole correction) relaxed up to 6 Å on each side of the interface, and the same atoms of each slab alone, for up to three pairs of endings. The values are those of the pair with the highest work of separation less the cost of its two cuts, which is the potential's less what the bare slabs gain in DFT.", "check_against_measurements": {"summary": "The works were compared with published values for 30 pairs. The 6 pairs of solid elements, whose values rest on estimated surface energies, were 0.27 J/m² off (root mean square), but the 24 of a metal on a carbide, nitride or boride, mostly measured as liquid drops and then raised by 28% (the median by which the solid metals' calculated surface energies exceed their liquids' measured surface tensions), were 1.3 J/m² too high on average, and their differences hardly beat predicting none (1.15 against 1.26 J/m²). The work functions of 41 faces, nearly all of elements, were 0.31 eV off, and 0.11 eV too low on average. Works between other compounds, and the distance, are unchecked. About a fifth of the library was added after this comparison: most of its magnets, ordered alloys and semimetals, every crystal of over 24 atoms, and those with Pr, Nd or a noble gas.", "properties": {"work of separation": {"bar": "missed, with an error in a change of 1.18 J/m², against a bar of 0.45 and 1.44 for predicting no change", "least_change_taken_as_resolved": "1.45 J/m²"}, "contact potential": {"bar": "missed, with an error in a change of 0.41 eV, against a bar of 0.30 and 0.82 for predicting no change", "least_change_taken_as_resolved": "0.45 eV"}}}, "warnings": ["The 4f electrons of Nd are held in the core, as for a trivalent atom, by pslibrary's PAW files with an added f projector that was set by agreement with VASP.", "Nothing tests how far the two crystals would react in time, or whether this interface could be grown. Other faces, endings or oxygen contents can give very different values."], "substrate": {"formula": "NdTe", "space_group": "Fm-3m", "lattice_lengths_A": [6.339, 6.339, 6.339], "face": "(100)", "cells_in_the_ending": 1, "outer_planes_before_relaxing": "NdTe, NdTe at 3.2 Å", "on_the_relaxed_bare_face": "each element's outermost atom lies at a depth of 0.0 Å for Te and 0.6 Å for Nd", "bare_work_function_eV": 3.18}, "film": {"formula": "Ti2GaN", "space_group": "P6_3/mmc", "lattice_lengths_A": [2.993, 2.993, 13.243], "face": "(10-10)", "cells_in_the_ending": 1, "outer_planes_before_relaxing": "Ga, Ti₂ at 0.9 Å, N₂ at 1.7 Å, Ti₂Ga at 2.6 Å", "on_the_relaxed_bare_face": "each element's outermost atom lies at a depth of 0.0 Å for Ga, 0.8 Å for Ti and 1.4 Å for N", "note": "The lattice lengths are the unstrained crystal's, and the bare levels the strained film's.", "bare_work_function_eV": 4.01}, "fit": "3 cells of Ti₂GaN(10-10) on 6 of NdTe(100), with [1-210] along [011], in 120.5 Å² and 168 atoms; the film is strained by +1.5% and −0.2% in the plane and −0.1% along its normal", "values": {"work_of_separation_J_per_m2": 0.95, "shortest_distance_across_A": 2.61, "contact_potential_eV": 0.82}, "standard_errors": {}, "definitions": {"work_of_separation_J_per_m2": "The energy to part the interface into two relaxed slabs, with the film still strained.", "shortest_distance_across_A": "The shortest distance between an atom of the substrate and one of the film.", "contact_potential_eV": "The film's work function less the substrate's, on the bare faces that join."}, "search": ["the learned potential PET-MAD, with D3's dispersion, relaxed 32 placings, and has a work of separation of 1.19 J/m² for this one", "NdTe ends, before relaxing and in one cell of its face, in NdTe, NdTe at 3.2 Å", "Ti₂GaN ends, before relaxing and in one cell of its face, in Ga, Ti₂ at 0.9 Å, N₂ at 1.7 Å, Ti₂Ga at 2.6 Å", "the potential has no spin, and was given La in place of Nd"], "other_endings": [], "bonding": "shortest distance across 2.61 Å (N–Nd, the film's atom first); contacts within 1.17 times their covalent radii and 0.7 Å of both atoms' shortest: N–Nd 3.3 per nm² at 2.61–2.62 Å, Ti–Te 5.0 per nm² at 2.74–2.99 Å, Ga–Nd 3.3 per nm² at 2.83–3.32 Å, Ti–Nd 3.3 per nm² at 3.11 Å", "structure": {"cell_A": [[8.965, 0.0, 0.0], [0.0, 13.447, 0.0], [0.0, 0.0, 38.4]], "symbols": "Nd Te Nd Te Nd Te Nd Te Nd Te Nd Te Nd Te Nd Te Nd Te Nd Te Nd Te Nd Te Nd Te Nd Te Nd Te Nd Te Nd Te Nd Te Nd Te Nd Te Nd Te Nd Te Nd Te Nd Te Ga Ti Ti N N Ti Ti Ga Ti Ti Ga N N Ti Ti Ga Ti Ti Ga N N Ti Ti Ga Ti Ti Ga N N Ti Ti Ga Ti Ti Ga N N Ti Ti Ga Ga Ti Ti N N Ti Ti Ga Ti Ti Ga N N Ti Ti Ga Ti Ti Ga N N Ti Ti Ga Ti Ti Ga N N Ti Ti Ga Ti Ti Ga N N Ti Ti Ga Ga Ti Ti N N Ti Ti Ga Ti Ti Ga N N Ti Ti Ga Ti Ti Ga N N Ti Ti Ga Ti Ti Ga N N Ti Ti Ga Ti Ti Ga N N Ti Ti Ga", "substrate_atoms": 48, "positions_from_the_learned_potential_A": [[2.25, 2.24, 7.14], [0.0, 13.45, 6.69], [0.0, 13.44, 10.05], [2.24, 2.24, 10.23], [2.24, 2.25, 13.29], [0.0, 13.44, 13.51], [0.14, 13.38, 17.39], [2.25, 2.12, 16.37], [2.25, 6.72, 7.14], [0.0, 4.48, 6.69], [0.0, 4.48, 10.05], [2.24, 6.72, 10.23], [2.24, 6.71, 13.29], [8.95, 4.48, 13.28], [8.95, 4.47, 16.47], [2.24, 6.84, 16.36], [2.25, 11.21, 7.14], [0.0, 8.96, 6.69], [0.0, 8.96, 10.05], [2.24, 11.2, 10.23], [2.24, 11.21, 13.35], [0.0, 8.97, 13.5], [0.13, 9.04, 17.4], [2.24, 11.21, 16.58], [6.73, 2.24, 7.14], [4.49, 13.45, 6.69], [4.48, 13.44, 10.05], [6.72, 2.24, 10.23], [6.72, 2.23, 13.39], [4.49, 13.44, 13.51], [4.34, 13.37, 17.4], [6.72, 2.01, 16.66], [6.73, 6.72, 7.14], [4.49, 4.48, 6.69], [4.48, 4.48, 10.05], [6.72, 6.72, 10.23], [6.72, 6.74, 13.39], [4.5, 4.48, 13.28], [4.5, 4.49, 16.47], [6.73, 6.96, 16.66], [6.73, 11.21, 7.14], [4.49, 8.96, 6.69], [4.48, 8.96, 10.05], [6.72, 11.2, 10.23], [6.72, 11.21, 13.43], [4.49, 8.98, 13.51], [4.34, 9.03, 17.38], [6.72, 11.21, 16.78], [0.75, 11.2, 31.71], [8.22, 13.34, 30.88], [8.22, 9.07, 30.88], [0.75, 7.85, 30.27], [0.75, 1.11, 30.27], [8.22, 2.22, 29.37], [8.22, 6.75, 29.37], [8.22, 11.21, 29.24], [6.72, 13.4, 28.45], [6.72, 9.01, 28.45], [6.73, 4.49, 28.71], [8.22, 7.81, 27.63], [8.22, 1.16, 27.62], [0.75, 2.31, 26.77], [0.75, 6.66, 26.77], [0.75, 11.21, 26.78], [8.22, 13.41, 25.93], [8.21, 9.0, 25.93], [8.22, 4.48, 25.93], [0.75, 7.85, 25.06], [0.75, 1.12, 25.06], [8.22, 2.27, 24.2], [8.22, 6.7, 24.2], [8.23, 11.21, 24.17], [6.72, 13.37, 23.38], [6.72, 9.04, 23.38], [6.72, 4.48, 23.48], [8.23, 7.89, 22.5], [8.23, 1.08, 22.5], [0.74, 2.28, 21.62], [0.75, 6.69, 21.62], [0.78, 11.21, 21.24], [8.2, 0.01, 20.79], [8.2, 8.96, 20.79], [8.13, 4.49, 21.17], [6.72, 7.9, 19.92], [6.72, 1.07, 19.92], [8.16, 2.33, 19.25], [8.16, 6.64, 19.25], [6.73, 4.48, 18.91], [3.74, 11.2, 31.71], [2.25, 13.34, 30.88], [2.24, 9.07, 30.88], [3.74, 7.85, 30.27], [3.74, 1.11, 30.27], [2.24, 2.22, 29.37], [2.24, 6.75, 29.37], [2.24, 11.21, 29.24], [0.75, 13.4, 28.45], [0.74, 9.01, 28.45], [0.75, 4.49, 28.71], [2.24, 7.81, 27.63], [2.24, 1.16, 27.62], [3.73, 2.31, 26.77], [3.73, 6.66, 26.77], [3.74, 11.21, 26.78], [2.24, 13.41, 25.93], [2.24, 9.0, 25.93], [2.24, 4.48, 25.93], [3.73, 7.85, 25.06], [3.73, 1.12, 25.06], [2.24, 2.27, 24.18], [2.24, 6.7, 24.18], [2.24, 11.21, 24.18], [0.76, 13.38, 23.35], [0.75, 9.03, 23.35], [0.7, 4.48, 23.47], [2.24, 7.9, 22.46], [2.24, 1.07, 22.46], [3.74, 2.28, 21.62], [3.74, 6.69, 21.62], [3.71, 11.21, 21.24], [2.24, 0.02, 20.69], [2.24, 8.94, 20.69], [2.24, 4.48, 21.33], [0.71, 7.9, 19.77], [0.71, 1.07, 19.78], [2.24, 2.27, 19.08], [2.24, 6.7, 19.08], [0.79, 4.48, 19.23], [6.73, 11.2, 31.71], [5.23, 13.34, 30.88], [5.23, 9.07, 30.88], [6.72, 7.85, 30.27], [6.72, 1.11, 30.27], [5.23, 2.22, 29.37], [5.23, 6.75, 29.37], [5.23, 11.21, 29.24], [3.74, 13.4, 28.45], [3.73, 9.01, 28.45], [3.74, 4.49, 28.71], [5.23, 7.81, 27.63], [5.23, 1.16, 27.62], [6.72, 2.31, 26.77], [6.72, 6.66, 26.77], [6.72, 11.21, 26.78], [5.23, 13.41, 25.93], [5.23, 9.0, 25.93], [5.23, 4.48, 25.93], [6.72, 7.85, 25.06], [6.72, 1.12, 25.06], [5.22, 2.27, 24.2], [5.22, 6.7, 24.2], [5.22, 11.21, 24.17], [3.73, 13.38, 23.35], [3.73, 9.03, 23.35], [3.78, 4.48, 23.47], [5.22, 7.89, 22.5], [5.22, 1.08, 22.5], [6.72, 2.29, 21.72], [6.72, 6.68, 21.72], [6.73, 11.21, 21.46], [5.24, 0.01, 20.8], [5.24, 8.96, 20.79], [5.32, 4.48, 21.17], [3.78, 7.91, 19.77], [3.78, 1.07, 19.78], [5.29, 2.33, 19.25], [5.29, 6.64, 19.25], [3.69, 4.48, 19.23]], "relaxed_positions_A": [[2.25, 2.24, 7.14], [0.0, 13.45, 6.69], [0.0, 13.44, 10.05], [2.24, 2.24, 10.23], [2.24, 2.27, 13.26], [0.0, 13.43, 13.41], [0.19, 13.4, 17.38], [2.24, 2.1, 16.3], [2.25, 6.72, 7.14], [0.0, 4.48, 6.69], [0.0, 4.48, 10.05], [2.24, 6.72, 10.23], [2.24, 6.69, 13.26], [8.95, 4.48, 13.27], [8.99, 4.48, 16.46], [2.24, 6.85, 16.3], [2.25, 11.21, 7.14], [0.0, 8.96, 6.69], [0.0, 8.96, 10.05], [2.24, 11.2, 10.23], [2.24, 11.2, 13.3], [0.0, 8.97, 13.41], [0.19, 9.01, 17.38], [2.24, 11.2, 16.52], [6.73, 2.24, 7.14], [4.49, 13.45, 6.69], [4.48, 13.44, 10.05], [6.72, 2.24, 10.23], [6.72, 2.24, 13.37], [4.48, 13.43, 13.41], [4.29, 13.39, 17.39], [6.72, 1.99, 16.58], [6.73, 6.72, 7.14], [4.49, 4.48, 6.69], [4.48, 4.48, 10.05], [6.72, 6.72, 10.23], [6.72, 6.72, 13.37], [4.5, 4.48, 13.27], [4.46, 4.48, 16.46], [6.72, 6.97, 16.58], [6.73, 11.21, 7.14], [4.49, 8.96, 6.69], [4.48, 8.96, 10.05], [6.72, 11.2, 10.23], [6.72, 11.2, 13.42], [4.48, 8.97, 13.41], [4.29, 9.0, 17.38], [6.72, 11.2, 16.78], [0.75, 11.2, 31.66], [8.22, 13.34, 30.82], [8.22, 9.07, 30.82], [0.75, 7.85, 30.22], [0.75, 1.11, 30.22], [8.22, 2.22, 29.32], [8.22, 6.75, 29.32], [8.22, 11.21, 29.19], [6.72, 13.4, 28.4], [6.72, 9.01, 28.4], [6.73, 4.48, 28.66], [8.22, 7.81, 27.57], [8.22, 1.15, 27.57], [0.75, 2.3, 26.72], [0.75, 6.66, 26.72], [0.75, 11.21, 26.73], [8.22, 13.41, 25.87], [8.22, 9.0, 25.87], [8.22, 4.48, 25.87], [0.75, 7.84, 25.01], [0.75, 1.12, 25.01], [8.22, 2.27, 24.15], [8.22, 6.69, 24.15], [8.23, 11.21, 24.14], [6.72, 13.37, 23.33], [6.72, 9.04, 23.33], [6.72, 4.48, 23.47], [8.22, 7.9, 22.44], [8.23, 1.06, 22.44], [0.74, 2.26, 21.57], [0.74, 6.7, 21.57], [0.79, 11.21, 21.4], [8.2, -0.03, 20.72], [8.2, 9.0, 20.72], [8.15, 4.48, 21.15], [6.72, 7.92, 19.89], [6.72, 1.05, 19.89], [8.17, 2.3, 19.18], [8.17, 6.66, 19.18], [6.72, 4.48, 18.89], [3.74, 11.2, 31.66], [2.25, 13.34, 30.82], [2.24, 9.07, 30.82], [3.74, 7.85, 30.22], [3.74, 1.11, 30.22], [2.24, 2.22, 29.32], [2.24, 6.75, 29.32], [2.24, 11.21, 29.19], [0.75, 13.4, 28.4], [0.75, 9.01, 28.4], [0.75, 4.48, 28.66], [2.24, 7.81, 27.57], [2.24, 1.15, 27.57], [3.74, 2.3, 26.72], [3.74, 6.66, 26.72], [3.74, 11.21, 26.73], [2.24, 13.41, 25.87], [2.24, 9.0, 25.87], [2.24, 4.48, 25.87], [3.74, 7.84, 25.01], [3.74, 1.12, 25.01], [2.24, 2.28, 24.12], [2.24, 6.69, 24.12], [2.24, 11.21, 24.14], [0.76, 13.37, 23.29], [0.76, 9.04, 23.29], [0.7, 4.48, 23.46], [2.24, 7.92, 22.38], [2.24, 1.05, 22.38], [3.74, 2.26, 21.57], [3.74, 6.7, 21.57], [3.69, 11.21, 21.4], [2.24, -0.03, 20.62], [2.24, 9.0, 20.62], [2.24, 4.48, 21.32], [0.7, 7.95, 19.72], [0.7, 1.01, 19.72], [2.24, 2.23, 19.03], [2.24, 6.73, 19.03], [0.81, 4.48, 19.18], [6.73, 11.2, 31.66], [5.24, 13.34, 30.82], [5.23, 9.07, 30.82], [6.73, 7.85, 30.22], [6.73, 1.11, 30.22], [5.23, 2.22, 29.32], [5.23, 6.75, 29.32], [5.23, 11.21, 29.19], [3.74, 13.4, 28.4], [3.73, 9.01, 28.4], [3.74, 4.48, 28.66], [5.23, 7.81, 27.57], [5.23, 1.15, 27.57], [6.72, 2.3, 26.72], [6.72, 6.66, 26.72], [6.72, 11.21, 26.73], [5.23, 13.41, 25.87], [5.23, 9.0, 25.87], [5.23, 4.48, 25.87], [6.72, 7.84, 25.01], [6.72, 1.12, 25.01], [5.23, 2.27, 24.15], [5.23, 6.69, 24.15], [5.22, 11.21, 24.14], [3.72, 13.37, 23.29], [3.72, 9.04, 23.29], [3.78, 4.48, 23.46], [5.22, 7.9, 22.44], [5.22, 1.06, 22.44], [6.72, 2.26, 21.65], [6.72, 6.7, 21.65], [6.72, 11.21, 21.54], [5.24, -0.03, 20.72], [5.24, 9.0, 20.72], [5.29, 4.48, 21.15], [3.78, 7.95, 19.72], [3.78, 1.01, 19.72], [5.27, 2.3, 19.18], [5.27, 6.67, 19.18], [3.67, 4.48, 19.18]], "largest_force_eV_per_A": 0.029}, "run_times": ["structure search with the learned potential PET-MAD and D3 (168 atoms): 252 s on 16 vCPUs (AMD EPYC).", "r²SCAN+rVV10 relaxation of a slab in our DFT code, 3 runs (48 to 168 atoms): 46 to 475 s each on 16 vCPUs (AMD EPYC).", "r²SCAN+rVV10 single point of a slab in our DFT code (168 atoms): 225 s on 60 vCPUs (AMD EPYC).", "r²SCAN+rVV10 single point of a slab in our DFT code, 2 runs (48 to 120 atoms): 29 to 216 s each on 16 vCPUs (AMD EPYC, Intel Xeon)."]}